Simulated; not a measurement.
{"formula": "BaPbF6", "space_group": "R-3m", "property": "phonon spectrum", "method": {"name": "harmonic phonons by finite displacements in r²SCAN", "program": "Our DFT code for the forces and phonopy 4.13 for the interpolation, with our own scripts for the force constants and sums", "known_error": "In our tests of r²SCAN, 11 of 136 crystals with a measured structure had an imaginary mode, and in 7 crystals whose lowest mode was at 20i to 73i cm⁻¹, VASP's lay within 9 cm⁻¹ of it."}, "notes": ["The force constants are from frozen waves at 6 distinct wavevectors, on a superlattice that is at least 13 Å across.", "The LO–TO splitting is from Born charges and ε∞ found by perturbation theory in our DFT code with r²SCAN.", "The zone's boundary is listed only where a wave doubles the cell.", "The dispersion's lines are in the reciprocal axes of the conventional cell, and run from Γ up to the wave that doubles the primitive cell. A point with * is interpolated, which is least sure for the lowest branches, and can make a real mode imaginary. At ζ = 0 the longitudinal modes have their shift for that direction.", "A negative frequency is an imaginary one.", "Wavevectors q are in the reciprocal axes of the conventional cell.", "The vibrations are calculated without spin–orbit coupling, which can shift them with such heavy atoms.", "The remaining notes are on the crystal's structure and ground state.", "A real form can lie above another if it is made at high pressure or temperature. DFT can also misrank two forms, as r²SCAN puts rutile above anatase, and hcp Co above bcc.", "The gap of a halide in r²SCAN is typically 25 to 35% too narrow, by our tests."], "caution": "Some of these results are doubtful; see the notes after them.", "values": {"has_imaginary_modes": true, "most_imaginary_frequency_cm-1": -63, "most_imaginary_at": "Γ", "highest_frequency_cm-1": 538, "optical_frequencies_at_gamma_cm-1": [-63, 92, 92, 96, 128, 128, 137, 137, 180, 180, 188, 211, 216, 226, 226, 445, 445, 466, 466, 481, 530], "frequencies_at_zone_boundary_cm-1": {"q = (0, 0, 3/2)": [23, 62, 64, 64, 74, 74, 90, 95, 95, 139, 139, 164, 194, 194, 226, 237, 237, 254, 460, 460, 461, 461, 500, 524], "q = (0, 1/2, 1)": [40, 51, 63, 69, 76, 90, 102, 114, 119, 119, 146, 156, 177, 187, 225, 233, 245, 246, 403, 462, 468, 502, 509, 521], "q = (1/2, 0, 1/2)": [51, 61, 71, 74, 80, 89, 92, 109, 114, 130, 147, 164, 187, 198, 215, 220, 242, 246, 410, 430, 476, 488, 521, 538]}, "dispersion_cm-1": {"(ζ, 0, 0)": {"ζ = 0": [-63, 0, 0, 0, 92, 96, 107, 128, 128, 137, 176, 180, 188, 211, 213, 216, 226, 226, 445, 445, 466, 481, 524, 530], "ζ = 3/8*": [29, 30, 48, 63, 84, 91, 99, 112, 122, 140, 148, 164, 183, 207, 222, 224, 228, 241, 425, 442, 470, 497, 519, 527], "ζ = 3/4*": [44, 47, 48, 62, 81, 85, 96, 107, 107, 137, 146, 160, 182, 195, 231, 234, 238, 242, 413, 429, 482, 501, 515, 522], "ζ = 9/8*": [12, 42, 44, 58, 86, 86, 100, 101, 104, 141, 143, 169, 185, 190, 232, 235, 238, 241, 411, 425, 487, 495, 516, 523], "ζ = 3/2": [40, 51, 63, 69, 76, 90, 102, 114, 119, 119, 146, 156, 177, 187, 225, 233, 245, 246, 403, 462, 468, 502, 509, 521]}, "(ζ, ζ, 0)": {"ζ = 0": [-63, 0, 0, 0, 92, 96, 107, 128, 128, 137, 176, 180, 188, 211, 213, 216, 226, 226, 445, 445, 466, 481, 524, 530], "ζ = 1/6*": [-16, 20, 30, 52, 86, 96, 99, 117, 125, 140, 160, 174, 174, 215, 217, 221, 224, 239, 428, 448, 466, 493, 521, 529], "ζ = 1/4*": [27, 37, 62, 69, 84, 87, 99, 107, 122, 140, 143, 168, 168, 214, 221, 225, 227, 245, 418, 452, 465, 500, 518, 526], "ζ = 1/3*": [34, 45, 66, 72, 91, 92, 99, 103, 120, 122, 149, 162, 162, 208, 224, 229, 235, 248, 409, 458, 464, 505, 512, 523], "ζ = 1/2": [40, 51, 63, 69, 76, 90, 102, 114, 119, 119, 146, 156, 177, 187, 225, 233, 245, 246, 403, 462, 468, 502, 509, 521]}, "(0, 0, ζ)": {"ζ = 0": [-63, 0, 0, 0, 92, 92, 128, 128, 136, 137, 137, 180, 180, 188, 216, 226, 226, 261, 445, 445, 466, 466, 528, 530], "ζ = 3/8*": [-58, 25, 25, 67, 93, 93, 108, 108, 119, 150, 150, 181, 181, 185, 212, 228, 228, 260, 420, 420, 485, 485, 519, 537], "ζ = 3/4": [-42, 39, 39, 78, 93, 93, 97, 97, 103, 149, 149, 177, 184, 184, 217, 235, 235, 250, 406, 406, 495, 495, 517, 532], "ζ = 9/8*": [-13, 44, 44, 56, 92, 92, 93, 93, 98, 140, 140, 168, 191, 191, 233, 237, 237, 242, 426, 426, 486, 486, 511, 523], "ζ = 3/2": [23, 62, 64, 64, 74, 74, 90, 95, 95, 139, 139, 164, 194, 194, 226, 237, 237, 254, 460, 460, 461, 461, 500, 524]}}, "density_of_states": {"bin_width_cm-1": 40, "percent_of_modes": [2, 15, 19, 10, 10, 12, 6, 0, 0, 0, 6, 5, 8, 6], "percent_imaginary": 0.6}, "mean_frequency_cm-1": null, "zero_point_energy_meV_per_atom": null, "vibrational_entropy_J_per_K_mol_atoms": null, "isochoric_heat_capacity_J_per_K_mol_atoms": null}, "structure": {"cell": {"a": 7.607, "c": 7.592}, "sites": [["Ba", "3a", 0, 0, 0], ["Pb", "3b", 0, 0, 0.5], ["F", "18h", 0.1213, 0.8787, 0.674]], "relaxed_in": "r²SCAN", "starting_structure": "a calculated one from the Materials Project"}, "ground_state": {"method": "r²SCAN", "program": "our DFT code", "energy_above_hull_meV_per_atom": 12, "magnetic_order": "none"}, "repeats": [{"of": "harmonic phonons", "report": ["Where the record gives no value, any figure that this repeat has for it isn't a value either.", "VASP repeated the harmonic phonons with r²SCAN, on our DFT code's structure, at all its wavevectors. The Born charges and ε∞ are our DFT code's.", "Stability of the harmonic phonons in r²SCAN: there are imaginary modes at 2 of the 6 wavevectors that were calculated. The lowest mode is 67i cm⁻¹ at Γ. It has 100% of its kinetic energy on F, and moves the atoms mostly perpendicular to c. F moves furthest. So the crystal would distort at 0 K, unless zero-point motion prevents it. Heat can make such a structure stable, which harmonic phonons can't show.", "At Γ the optical modes are at 67i, 91 (×2), 96, 123 (×2), 134 (×2), 178 (×2), 187, 210, 213, 225 (×2), 446 (×2), 467 (×2), 482 and 531 cm⁻¹. That is without the field of a longitudinal wave, which raises no mode above the highest. The whole spectrum's top is 539 cm⁻¹.", "On the zone's boundary, where a wave doubles the cell, the lowest mode at each point is 17 cm⁻¹ at q = (0, 0, 3/2), 41 cm⁻¹ at q = (0, 1/2, 1) and 50 cm⁻¹ at q = (1/2, 0, 1/2). Here q is in the reciprocal axes of the conventional cell.", "The following don't count as values, since they need every mode to be real. With every imaginary mode, which is 0.6% of all, taken as a real one of the same size, the sums over the zone give a mean frequency of 222 cm⁻¹, a zero-point energy of 41.2 meV per atom, and at 298 K an entropy of 32.1 and a heat capacity of 22.0 J/(K·mol of atoms). The lowest gap in the spectrum runs from 260 to 404 cm⁻¹.", "For this check both codes moved the atoms by about 0.025 Å, and not the first run's 0.003, so our test by energy that the electrons kept their state is looser. VASP's energy at rest isn't tested, since the codes' energies can't be compared.", "VASP repeated the forces on our DFT code's structure. VASP finds a mode of 67i cm⁻¹ at Γ, so it gives no value that needs every mode to be real."], "run_times": {"this_calculation": ["Our DFT code, r²SCAN single point, 27 runs: from 12 s (8 atoms, 128 k-points) to 29 s (16 atoms, 64 k-points) on 4 vCPUs (AMD EPYC), summing to 8.8 min.", "Our DFT code, r²SCAN single point, 11 runs (32 atoms, 32 k-points): 12 to 17 s each on 16 vCPUs (AMD EPYC), summing to 2.8 min.", "phonopy, phonon spectrum and thermal properties from given force constants (8 atoms): 3 s on 4 vCPUs (AMD EPYC)."]}}], "notes_on_the_results": {"notes": ["There are imaginary modes at 2 of the 6 wavevectors that were calculated. The lowest calculated mode is 63i cm⁻¹ at Γ. It has 100% of its kinetic energy on F, and moves the atoms mostly perpendicular to c. F moves furthest. So the crystal would distort at 0 K, unless zero-point motion prevents it. Heat can make such a structure stable, which harmonic phonons can't show.", "The optical frequencies at Γ are without the shift of the longitudinal modes, which takes none above the highest.", "The sums over the modes don't count as values, since they need every mode to be real. With every imaginary mode, which is 0.6% of all, taken as a real one of the same size, the sums over the zone give a mean frequency of 222 cm⁻¹, a zero-point energy of 41.3 meV per atom, and at 298 K an entropy of 31.9 and a heat capacity of 22.0 J/(K·mol of atoms). The lowest gap in the spectrum runs from 261 to 403 cm⁻¹.", "The remaining notes are on the crystal's structure and ground state.", "The crystal lies 12 meV per atom above another structure of this formula, one built by analogy with a form of BaSnF₆, in space group R-3."]}, "run_times": {"this_property": ["Our DFT code, r²SCAN single point, 28 runs: from 8 s (8 atoms, 128 k-points) to 26 s (16 atoms, 64 k-points) on 4 vCPUs (AMD EPYC), summing to 9.8 min.", "Our DFT code, r²SCAN single point, 11 runs (32 atoms, 32 k-points): 13 to 16 s each on 16 vCPUs (AMD EPYC), summing to 2.7 min.", "Our DFT code, r²SCAN DFPT permittivity and Born charges with their ground state (8 atoms, 108 k-points, further k-points of its own for the field's response): 17 s on 4 vCPUs (AMD EPYC).", "phonopy, phonon spectrum and thermal properties from given force constants (8 atoms): 1 s on 4 vCPUs (AMD EPYC).", "phonopy, phonon density of states from given force constants (8 atoms): 1 s on 4 vCPUs (AMD EPYC).", "phonopy, phonon dispersion from given force constants (8 atoms): 1 s on 4 vCPUs (AMD EPYC).", "Together these used 83 vCPU-minutes."]}}